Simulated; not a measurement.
{"formula": "Fe12O13", "space_group": "P1", "property": "magnetic ground state among collinear orders", "method": {"name": "r²SCAN+U (U = 2.5 eV on Fe)", "program": "dft", "known_error": "On oxides and halides with a U in our tests, it told rightly whether a magnet has a net moment or is an antiferromagnet in 158 of 184, missed measured ordered moments by 0.3 μB on average, and gave an order to 10 of 11 that really have none. Its competing phases and elements may have used one too. Put on one zero, their energies agreed within 0.13 meV per atom in nine of ten, but about one magnetic run in fifty ended in another state."}, "notes": ["The moments are spins alone, and a site's is that within a sphere whose radius is about 0.4 of its atom's shortest bond.", "A label such as Fe8 counts that element's sites, in the structure's order.", "In our tests on oxides, the gap in r²SCAN with a U missed measured ones by 0.5 eV on average, and was about as often too wide as too narrow.", "With a U, an order of the d orbitals can distort a crystal far more than it really does."], "caution": "Some of these results are doubtful; see the notes after them.", "values": {"magnetic_order": "antiferromagnetic", "kind_of_order_is_decided_in_this_method": true, "net_moment_μB_per_formula_unit": 0.0, "site_moments_μB": {"Fe8": [3.43, -3.43], "Fe1": [3.92, -3.92], "Fe10": [3.39, -3.39], "Fe11": [3.37, -3.37], "Fe2": [3.4, -3.4], "Fe7": [3.9, -3.9], "Fe5": [3.45, -3.45], "Fe4": [3.38, -3.38], "Fe9": [3.4, -3.4], "Fe12": [3.4, -3.4], "Fe6": [3.44, -3.44], "Fe3": [3.41, -3.41], "O1": [0.06, -0.06], "O7": [0.06, -0.06], "O8": [0.08, -0.08], "O13": [0.07, -0.07], "O11": [0.04, -0.04], "O10": [0.03, -0.03], "O12": [0.08, -0.08], "O9": [0.05, -0.05]}, "list_of_orders": [{"order": "the ground state's order (spins opposed in all of the Fe6–Fe8 pairs at 2.90 Å, none of the Fe11–Fe2 pairs at 2.92 Å, all of the Fe10–Fe5 pairs at 2.94 Å, none of the Fe1–Fe2 pairs at 2.97 Å, all of the Fe3–Fe9 pairs at 3.05 Å, all of the Fe2–Fe6 pairs at 4.08 Å, all of the Fe5–Fe8 pairs at 4.17 Å and all of the Fe3–Fe7 pairs at 4.18 Å)", "energy_meV_per_magnetic_atom": -52}, {"order": "spins opposed in all of the Fe6–Fe8 pairs at 2.90 Å, none of the Fe11–Fe2 pairs at 2.92 Å, all of the Fe10–Fe5 pairs at 2.94 Å, all of the Fe1–Fe2 pairs at 2.97 Å, all of the Fe3–Fe9 pairs at 3.05 Å, all of the Fe2–Fe6 pairs at 4.08 Å, all of the Fe5–Fe8 pairs at 4.17 Å and all of the Fe3–Fe7 pairs at 4.18 Å", "energy_meV_per_magnetic_atom": -34}, {"order": "spins opposed in all of the Fe6–Fe8 pairs at 2.90 Å, none of the Fe11–Fe2 pairs at 2.92 Å, all of the Fe10–Fe5 pairs at 2.94 Å, none of the Fe1–Fe2 pairs at 2.97 Å, none of the Fe3–Fe9 pairs at 3.05 Å, all of the Fe2–Fe6 pairs at 4.08 Å, all of the Fe5–Fe8 pairs at 4.17 Å and all of the Fe3–Fe7 pairs at 4.18 Å", "energy_meV_per_magnetic_atom": -34}, {"order": "parallel spins", "energy_meV_per_magnetic_atom": 0}]}, "structure": {"cell": {"a": 6.776, "b": 6.827, "c": 6.834, "alpha": 107.2, "beta": 107.36, "gamma": 107.53}, "sites": [["Fe", "1a", 0, 0, 0], ["Fe", "1a", 0.0563, 0.6989, 0.2252], ["Fe", "1a", 0.1455, 0.3839, 0.4502], ["Fe", "1a", 0.2279, 0.0791, 0.6751], ["Fe", "1a", 0.3179, 0.7745, 0.9189], ["Fe", "1a", 0.3955, 0.4783, 0.1472], ["Fe", "1a", 0.4749, 0.164, 0.3726], ["Fe", "1a", 0.5412, 0.8455, 0.5858], ["Fe", "1a", 0.6141, 0.5452, 0.8328], ["Fe", "1a", 0.6907, 0.2227, 0.0649], ["Fe", "1a", 0.847, 0.6369, 0.5278], ["Fe", "1a", 0.9263, 0.3083, 0.7537], ["O", "1a", 0.0454, 0.3387, 0.0867], ["O", "1a", 0.1361, 0.0648, 0.3274], ["O", "1a", 0.1979, 0.7221, 0.5755], ["O", "1a", 0.2834, 0.4331, 0.801], ["O", "1a", 0.343, 0.1141, 0.0407], ["O", "1a", 0.3943, 0.8178, 0.2581], ["O", "1a", 0.4953, 0.4923, 0.4793], ["O", "1a", 0.5582, 0.188, 0.6964], ["O", "1a", 0.6636, 0.9051, 0.9264], ["O", "1a", 0.725, 0.5464, 0.1689], ["O", "1a", 0.8016, 0.2975, 0.4363], ["O", "1a", 0.9145, 0.9682, 0.674], ["O", "1a", 0.9534, 0.671, 0.8847]], "relaxed_in": "r²SCAN+U (U = 2.5 eV on Fe)", "starting_structure": "a calculated one from the Materials Project"}, "ground_state": {"method": "r²SCAN+U", "program": "dft", "energy_above_hull_meV_per_atom": 31}, "notes_on_the_results": {"notes": ["By their coarse meshes of k-points, the list's energies can be several meV off.", "The crystal's relaxation began in space group R-3 with 25 atoms in the primitive cell, and didn't keep that symmetry.", "The lowest calculated mixture of competing phases rests on the fitted energy of Fe, with which that metal's compounds are usually off by 0.1 eV for each of its atoms, and seldom by over 0.3. Alloys and other metal-rich compounds of Fe are left out in r²SCAN+U, and one of them might lower the mixture.", "Spins are parallel out to 2.90 Å, and opposed in all of the Fe6–Fe8 pairs at 2.92 Å and in none of the Fe10–Fe7 pairs at 2.95 Å. The spins form alternating (111) layers, 2.5 Å apart. The pairs that O bridges at over 140° are Fe–O–Fe at 4.08 to 4.42 Å (165 to 179°), all opposed.", "This is the lowest state found from 57 collinear starts. The list's distances and energies, per Fe, are from rougher runs with fewer k-points, on the structure relaxed from parallel spins. With the two compared states relaxed and with the full k-points, this state lies 54 meV per Fe below parallel spins. The list leaves out further states, from −33 up.", "The electrons with a U may settle in several states, and this is the lowest that a search found in this cell. The orbitals with a U have less symmetry than the starting structure, and the atoms were free to follow."]}}